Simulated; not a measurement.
{"formula": "C24H20I2N4O10", "space_group": "P-1", "property": "electric field gradients and quadrupole couplings", "method": {"name": "r²SCAN+rVV10", "program": "dft", "known_error": "In our tests on 74 crystals, 83 quadrupole couplings of various elements lay typically 10% from the measured ones, and within 25% four times in five, though small ones can be far off."}, "notes": ["The gradients are for atoms at rest. Vzz is the tensor's principal value of largest size. A coupling is the size of eQVzz/h, for the isotope's tabulated quadrupole moment Q (Stone, IAEA, INDC(NDS)-0833, 2021). A site's number counts its element's sites in the structure's order.", "Spin–orbit coupling is left out, which can move the gradients at and beside I. In our tests it moved some heavy elements' by next to nothing, and Bi's in Bi₂Se₃ by over half.", "Our tests had no ²H, and no ¹⁴N in a molecule. Where water or a CH₃, NH₃ or NH₄ group turns, a measured coupling is an average, and can be far smaller."], "caution": "Some of these results are doubtful; see the notes after them.", "structure": {"cell": {"a": 6.349, "b": 7.374, "c": 13.648, "alpha": 98.3, "beta": 100.55, "gamma": 92.41}, "sites": [["C", "2i", 0.0151, 0.4109, 0.4889], ["C", "2i", 0.0276, 0.7247, 0.2822], ["C", "2i", 0.0327, 0.5991, 0.7663], ["C", "2i", 0.0646, 0.3205, 0.9915], ["C", "2i", 0.1135, 0.4269, 0.7587], ["C", "2i", 0.1499, 0.6458, 0.0385], ["C", "2i", 0.1704, 0.7248, 0.5496], ["C", "2i", 0.1841, 0.3756, 0.2642], ["C", "2i", 0.2154, 0.4674, 0.0305], ["C", "2i", 0.2453, 0.7031, 0.3155], ["C", "2i", 0.3227, 0.5283, 0.3059], ["C", "2i", 0.4005, 0.8636, 0.3605], ["H", "2i", 0.0341, 0.1406, 0.716], ["H", "2i", 0.1157, 0.1816, 0.9848], ["H", "2i", 0.1756, 0.3627, 0.4992], ["H", "2i", 0.1646, 0.0315, 0.3948], ["H", "2i", 0.2454, 0.9887, 0.6008], ["H", "2i", 0.2412, 0.2392, 0.2544], ["H", "2i", 0.2819, 0.4108, 0.7849], ["H", "2i", 0.3818, 0.4404, 0.0547], ["H", "2i", 0.4276, 0.1327, 0.4204], ["H", "2i", 0.491, 0.5127, 0.3323], ["O", "2i", 0.1063, 0.9101, 0.8223], ["O", "2i", 0.1147, 0.8912, 0.5801], ["O", "2i", 0.3566, 0.6861, 0.552], ["O", "2i", 0.3746, 0.7381, 0.8231], ["O", "2i", 0.4021, 0.1519, 0.6334], ["N", "2i", 0.181, 0.7602, 0.8071], ["N", "2i", 0.3225, 0.0199, 0.394], ["I", "2i", 0.3771, 0.8681, 0.0947]], "relaxed_in": "r²SCAN+rVV10", "starting_structure": "a measured one from the Crystallography Open Database"}, "values": {"sites": {"C1": {"Vzz_1e21_V_per_m2": 3.3, "asymmetry": 0.55}, "C2": {"Vzz_1e21_V_per_m2": 3.18, "asymmetry": 0.1}, "C3": {"Vzz_1e21_V_per_m2": -3.18, "asymmetry": 0.59}, "C4": {"Vzz_1e21_V_per_m2": 2.81, "asymmetry": 0.19}, "C5": {"Vzz_1e21_V_per_m2": 3.38, "asymmetry": 0.25}, "C6": {"Vzz_1e21_V_per_m2": -2.99, "asymmetry": 0.21}, "C7": {"Vzz_1e21_V_per_m2": 3.52, "asymmetry": 0.86}, "C8": {"Vzz_1e21_V_per_m2": 3.36, "asymmetry": 0.28}, "C9": {"Vzz_1e21_V_per_m2": 2.69, "asymmetry": 0.15}, "C10": {"Vzz_1e21_V_per_m2": 2.69, "asymmetry": 0.52}, "C11": {"Vzz_1e21_V_per_m2": 3.44, "asymmetry": 0.19}, "C12": {"Vzz_1e21_V_per_m2": 3.71, "asymmetry": 0.38}, "H1": {"Vzz_1e21_V_per_m2": 2.84, "asymmetry": 0.07, "isotope": "2H", "quadrupole_coupling_size_MHz": 0.196, "highest_NQR_line_MHz": 0.151}, "H2": {"Vzz_1e21_V_per_m2": 2.82, "asymmetry": 0.07, "isotope": "2H", "quadrupole_coupling_size_MHz": 0.195, "highest_NQR_line_MHz": 0.149}, "H3": {"Vzz_1e21_V_per_m2": 2.79, "asymmetry": 0.05, "isotope": "2H", "quadrupole_coupling_size_MHz": 0.193, "highest_NQR_line_MHz": 0.147}, "H4": {"Vzz_1e21_V_per_m2": 3.39, "asymmetry": 0.17, "isotope": "2H", "quadrupole_coupling_size_MHz": 0.234, "highest_NQR_line_MHz": 0.186}, "H5": {"Vzz_1e21_V_per_m2": 1.53, "asymmetry": 0.23, "isotope": "2H", "quadrupole_coupling_size_MHz": 0.106, "highest_NQR_line_MHz": 0.085}, "H6": {"Vzz_1e21_V_per_m2": 2.83, "asymmetry": 0.04, "isotope": "2H", "quadrupole_coupling_size_MHz": 0.196, "highest_NQR_line_MHz": 0.149}, "H7": {"Vzz_1e21_V_per_m2": 2.86, "asymmetry": 0.04, "isotope": "2H", "quadrupole_coupling_size_MHz": 0.198, "highest_NQR_line_MHz": 0.15}, "H8": {"Vzz_1e21_V_per_m2": 2.84, "asymmetry": 0.06, "isotope": "2H", "quadrupole_coupling_size_MHz": 0.196, "highest_NQR_line_MHz": 0.151}, "H9": {"Vzz_1e21_V_per_m2": 2.97, "asymmetry": 0.19, "isotope": "2H", "quadrupole_coupling_size_MHz": 0.205, "highest_NQR_line_MHz": 0.164}, "H10": {"Vzz_1e21_V_per_m2": 2.87, "asymmetry": 0.05, "isotope": "2H", "quadrupole_coupling_size_MHz": 0.198, "highest_NQR_line_MHz": 0.151}, "O1": {"Vzz_1e21_V_per_m2": -22.4, "asymmetry": 0.64, "isotope": "17O", "quadrupole_coupling_size_MHz": 13.9, "highest_NQR_line_MHz": 3.89}, "O2": {"Vzz_1e21_V_per_m2": 11.9, "asymmetry": 0.19, "isotope": "17O", "quadrupole_coupling_size_MHz": 7.39, "highest_NQR_line_MHz": 2.2}, "O3": {"Vzz_1e21_V_per_m2": -14.2, "asymmetry": 0.16, "isotope": "17O", "quadrupole_coupling_size_MHz": 8.76, "highest_NQR_line_MHz": 2.61}, "O4": {"Vzz_1e21_V_per_m2": -22.0, "asymmetry": 0.68, "isotope": "17O", "quadrupole_coupling_size_MHz": 13.6, "highest_NQR_line_MHz": 3.79}, "O5": {"Vzz_1e21_V_per_m2": -12.2, "asymmetry": 0.76, "isotope": "17O", "quadrupole_coupling_size_MHz": 7.54, "highest_NQR_line_MHz": 2.08}, "N1": {"Vzz_1e21_V_per_m2": -2.45, "asymmetry": 0.08, "isotope": "14N", "quadrupole_coupling_size_MHz": 1.21, "highest_NQR_line_MHz": 0.932}, "N2": {"Vzz_1e21_V_per_m2": -5.84, "asymmetry": 0.35, "isotope": "14N", "quadrupole_coupling_size_MHz": 2.89, "highest_NQR_line_MHz": 2.42}, "I": {"Vzz_1e21_V_per_m2": 109, "asymmetry": 0.09, "Vzz_axis": "towards a neighbouring C", "isotope": "127I", "quadrupole_coupling_size_MHz": 1812, "highest_NQR_line_MHz": 543}}}, "ground_state": {"method": "r²SCAN+rVV10", "program": "dft", "energy_above_hull_meV_per_atom": 327, "magnetic_order": "none"}, "notes_on_the_results": {"notes": ["By Löwdin's projections, I's p orbital along the axis of Vzz holds 1.08 electrons, and the two across it 1.93 each on average. These counts move charge from anions to cations, so they compare only between sites with like neighbours, and to about 0.03 electron. In our tests such counts followed large changes of a gradient, but not always those of about 10%.", "Where the asymmetry is near 1, Vzz's sign and axis say little.", "The remaining notes are on the crystal's structure and ground state.", "Its volume ends 6% smaller than in the measured structure from which it began. The calculation leaves out thermal and zero-point expansion.", "In our tests on crystals of molecules, so narrow a gap in r²SCAN+rVV10 was typically 25 to 40% narrower than HSE06's, which may itself be too narrow."]}, "run_times": {"this_property": ["r²SCAN+rVV10 single point with electric field gradients (60 atoms, 72 k-points): 30 s on 16 vCPUs (Intel Xeon).", "r²SCAN+rVV10 single point (60 atoms, 72 k-points): 67 s on 16 vCPUs (Intel Xeon).", "Together these used 26 vCPU-minutes."]}}